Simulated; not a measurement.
{"formula": "MgTi2Pd4Zn", "space_group": "R-3m", "property": "Bader charges", "method": {"name": "r²SCAN, with Bader's analysis of the density", "program": "our DFT code", "known_error": "In our tests on over 100 crystals, our DFT code's and VASP's mean charges of an element differed by 0.01 e in the median, and by about 0.3 e at most, in perchlorates, where our DFT code's match a calculation with all the electrons."}, "notes": ["Sites are numbered by element in the order of the structure's list, and are given only where an element's atoms differ by 0.05 e or more.", "A Bader charge is not an oxidation state: in a salt it's usually smaller, and in an alloy it also counts how the atoms share the space.", "Our own script averages the atoms' charges, and gives any maximum of the density on a bond between two like atoms of a non-metal or metalloid to those atoms.", "Electrons between the atoms, as in an electride, count as an atom's unless the density has a maximum there."], "structure": {"cell": {"a": 4.408, "c": 21.626}, "sites": [["Mg", "3a", 0, 0, 0], ["Ti", "6c", 0, 0, 0.2479], ["Pd", "6c", 0, 0, 0.1253], ["Pd", "6c", 0, 0, 0.3761], ["Zn", "3b", 0, 0, 0.5]], "relaxed_in": "r²SCAN", "starting_structure": "a calculated one from the Alexandria database"}, "values": {"mean_charges_e": {"Mg": 1.58, "Ti": 1.52, "Pd": -1.22, "Zn": 0.26}, "charges_of_unlike_sites_e": {"Pd1": -1.09, "Pd2": -1.35}, "mean_basin_volumes_Å3": {"Mg": 5.3, "Ti": 10.0, "Pd": 20.9, "Zn": 12.4}}, "ground_state": {"method": "r²SCAN", "program": "our DFT code", "energy_above_hull_meV_per_atom": 43, "magnetic_order": "none"}, "run_times": {"this_property": ["Our DFT code, r²SCAN single point with Bader charges (8 atoms, 864 k-points): 25 s on 4 vCPUs (AMD EPYC)."]}}